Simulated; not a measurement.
{"material": "amorphous SiO₂/largely crystalline HfO₂ with an oxide layer of 50% Gd and 50% Sm, at 3.6×10¹⁴ cations/cm²", "family": "thinner and thicker dipole layers between amorphous silica and largely crystalline hafnia", "design": {"dopant": "Sm", "codopant": "Gd", "share": 50, "cations": 4}, "added_cations_1e14_per_cm2": {"Gd": 1.81, "Sm": 1.81}, "method": "Learned potentials made this structure. NEP89 quenched the two films, and PET-MAD relaxed them, and then, with every mass set to 25 u, melted the middle of the stack at 5000 K, held it at 3200 K for 4.5 ps, cooled it to 1400 K in 9 ps and then to 100 K, and relaxed it. r²SCAN in VASP at 420 eV (PAW, Γ point, dipole correction) then relaxed it for up to 12 steps, towards 0.12 eV/Å. Atoms tagged 0 stayed where the potentials put them, and those tagged 2 moved as one body. A threshold shift is the vacuum step of a blank, which is the same stack with a layer of HfO₂, less this stack's. The learned potential is poor for open 4f shells, so it melted Y in place of Gd, and only the DFT relaxation tells the two apart. There Gd is trivalent, with its 4f electrons held in the core, so their levels are left out of the gap. The learned potential is poor for open 4f shells, so it melted Y in place of Sm, and only the DFT relaxation tells the two apart. There Sm is trivalent, with its 4f electrons held in the core, so their levels are left out of the gap. Our DFT code has no PAW file of Eu, Gd or Yb with 4f in the core, so VASP calculated these cells. The undoped ones are our DFT code's. The blank's layer has as many cations as this one. What HSE06 adds to the blank is taken from a blank with eight. No cell was tested for whether bonds still join the silica to the hafnia.", "check_against_measurements": "At this dose the method failed its check. With La, Al and Y, mean shifts from the blank were 0.165 V off, where predicting no shift gives 0.166, though the three came out in the measured order. From the stack with no layer, which wasn't the check's zero, they were 0.05 V off. The measured values were interpolated or scaled from other doses, and the other elements and quantities are unchecked at this one. Measured with Gd alone, in other stacks: about −0.35 V from a cap of unknown dose, though +0.11 V without the gate's silicon overlayer (Caraveo-Frescas et al., Applied Physics Letters, 2012). No measured shift was compared for Sm.", "limits": "There is no silicon channel, gate metal or fixed charge, and the layer was put at the interface by hand. The potentials have no explicit long-range electrostatics. PET-MAD's energies favour large dipoles more than r²SCAN's do, so it probably exaggerates differences between layers. The slab's free faces can set its gap. The melt's height is fixed by an assumed volume for each oxide, which the added thickness mostly repeats.", "note": "This is one small glass. Its step scatters from glass to glass by 0.6 to 1.2 V, depending on the layer, so only the mean of many is a prediction. A state's shares are of its weight inside VASP's PAW spheres, and another division would give other shares.", "caution": "Some of these results are doubtful; see the notes after them.", "zero_of_the_shifts": "The blank only adds HfO₂ to HfO₂, which should shift nothing, yet its vacuum step lies 0.21 ± 0.05 V from that of the stack with no layer, for an unknown cause. So the zero of these shifts is unsure by about that much, and those from the blank were mostly more negative than the measured ones.", "threshold_shift_of_all_cells_V": {"mean": -0.301, "standard_error": 0.076, "cells": 128, "mean_from_the_stack_with_no_layer": -0.088}, "r2SCAN": {"vacuum_step_hafnia_less_silica_eV": -1.342, "slab_gap_eV": 3.764, "highest_filled_state_shares": {"Si": 0.0, "O": 0.9, "Hf": 0.1, "Gd": 0.0, "Sm": 0.0}, "lowest_empty_state_shares": {"Si": 0.02, "O": 0.12, "Hf": 0.86, "Gd": 0.0, "Sm": 0.0}, "threshold_shift_V": -0.236, "largest_force_left_eV_per_angstrom": 0.079, "dopants": {"Gd": {"effective_coordination_number": 4.64, "oxygen_bond_angstrom": 2.23, "share_of_its_oxygens_on_Si": 0.89, "share_of_its_oxygens_on_Hf": 0.33}, "Sm": {"effective_coordination_number": 5.46, "oxygen_bond_angstrom": 2.313, "share_of_its_oxygens_on_Si": 0.62, "share_of_its_oxygens_on_Hf": 0.69}}, "Si_O_Si_bridges": 35, "oxygens_on_one_Si": 26, "O_O_bonds": 0}, "structure_from_the_learned_potentials": {"cell_angstrom": [10.5, 10.5, 28.0], "elements": "Si O O O O Si O Si O O O O O O O O Si O O O O Si Si O Si Si Si Si O O O O O O O O O Si O O O Si Si O O O Si O Si Si Si Si O O Si O O O O O O O Si Si O O Si Si O Si O O O O O O O Hf O O O O O O Hf Hf Hf Hf Hf Hf Hf O O Hf Hf Hf Hf Hf Hf Hf Hf Hf Hf O O O O O Hf O O O Hf O O Hf O O O O O O O O O O O O O Hf O O Hf O O O O O Hf O O O O O O Gd O O O Sm O Gd Sm O", "tags": "0000011001100101111111111000100010000001101111100111010010010100111111102211121211121211122221211111122122122111212211122212221222112222111221121111111111", "positions_angstrom": [[9.438, 1.567, 7.404], [3.667, 6.087, 7.564], [10.252, 8.343, 5.784], [7.912, 2.169, 7.557], [0.241, 3.894, 8.686], [9.335, 9.308, 12.042], [4.797, 3.342, 15.665], [0.986, 3.529, 7.312], [6.335, 0.138, 7.319], [4.428, 3.348, 10.778], [8.512, 0.471, 15.896], [3.45, 8.221, 9.087], [4.907, 9.695, 5.427], [1.065, 1.852, 11.076], [9.073, 8.654, 8.283], [3.247, 1.442, 17.944], [0.414, 6.215, 15.418], [5.746, 7.874, 11.94], [1.174, 5.333, 10.647], [3.162, 8.807, 13.548], [4.986, 7.405, 15.35], [6.261, 6.899, 10.721], [5.104, 3.593, 14.088], [7.423, 7.814, 14.093], [10.34, 4.997, 9.807], [6.342, 1.71, 7.674], [2.511, 9.424, 8.497], [1.383, 8.343, 5.987], [1.483, 0.379, 13.397], [2.467, 2.821, 7.435], [5.47, 8.047, 7.367], [5.261, 2.635, 6.858], [6.863, 2.418, 11.424], [9.355, 0.16, 6.624], [1.267, 4.969, 6.638], [10.402, 2.577, 6.548], [9.43, 6.233, 9.024], [3.481, 10.419, 5.839], [10.253, 1.352, 8.798], [1.674, 10.221, 9.641], [5.124, 6.447, 9.673], [2.72, 5.62, 6.317], [1.12, 1.819, 12.718], [5.496, 9.579, 13.954], [5.906, 1.876, 9.169], [6.853, 5.61, 11.435], [1.82, 2.222, 17.678], [7.583, 8.795, 6.039], [6.082, 9.27, 6.504], [6.574, 8.736, 13.023], [4.258, 8.699, 14.756], [8.901, 7.656, 9.533], [2.229, 6.995, 5.554], [9.927, 0.028, 11.169], [9.071, 9.065, 6.695], [2.196, 9.582, 5.269], [0.762, 4.886, 14.414], [1.453, 8.596, 7.593], [3.56, 4.339, 5.651], [7.313, 7.71, 9.828], [3.37, 10.364, 7.479], [9.54, 8.055, 11.011], [4.518, 7.212, 8.376], [3.714, 2.834, 6.338], [7.745, 9.625, 12.345], [9.264, 4.235, 10.764], [10.066, 3.754, 14.382], [5.431, 2.08, 10.678], [10.303, 2.513, 13.371], [0.453, 0.707, 10.091], [9.965, 9.127, 13.579], [3.457, 1.497, 5.408], [0.22, 9.829, 20.705], [3.724, 2.055, 20.913], [1.857, 2.807, 16.186], [1.554, 3.302, 18.888], [5.753, 0.583, 17.876], [7.223, 0.583, 22.294], [8.778, 0.659, 18.673], [7.218, 9.829, 20.706], [3.742, 4.353, 17.642], [8.928, 5.867, 18.558], [1.75, 6.124, 19.274], [5.47, 6.99, 22.724], [7.358, 4.638, 18.554], [3.722, 0.581, 22.292], [7.782, 4.003, 11.962], [8.9, 2.052, 17.219], [1.451, 9.25, 14.674], [1.971, 8.42, 21.189], [8.972, 3.173, 21.209], [8.969, 4.547, 22.678], [1.972, 1.733, 22.729], [5.794, 7.274, 17.333], [5.471, 8.42, 21.189], [0.054, 9.836, 18.569], [8.777, 9.115, 15.483], [7.582, 5.878, 14.762], [7.252, 9.884, 18.587], [3.627, 5.777, 18.951], [5.076, 2.502, 17.524], [7.22, 5.839, 22.304], [3.72, 5.84, 22.303], [5.638, 8.644, 19.0], [8.97, 6.989, 22.724], [5.47, 9.794, 22.656], [8.89, 4.642, 13.664], [1.969, 4.547, 22.678], [5.472, 3.172, 21.21], [7.321, 8.65, 16.865], [3.942, 4.675, 13.643], [1.812, 9.042, 18.969], [0.22, 5.839, 22.302], [5.644, 3.329, 19.179], [3.719, 4.58, 20.724], [0.222, 0.583, 22.292], [0.544, 1.18, 17.716], [7.136, 2.998, 17.182], [9.596, 3.376, 15.846], [0.22, 4.581, 20.723], [5.471, 4.548, 22.678], [7.221, 4.582, 20.723], [0.94, 5.598, 16.801], [0.221, 2.058, 20.914], [8.974, 9.792, 22.657], [1.97, 6.989, 22.722], [0.111, 9.229, 16.331], [3.721, 7.303, 20.907], [0.22, 7.303, 20.906], [8.971, 8.418, 21.189], [1.457, 7.278, 14.835], [9.099, 3.364, 18.926], [1.973, 3.172, 21.209], [8.972, 1.732, 22.731], [7.221, 7.302, 20.906], [7.223, 2.057, 20.915], [5.177, 2.146, 13.47], [3.33, 9.565, 15.84], [0.208, 5.032, 18.684], [5.474, 1.732, 22.731], [1.972, 9.794, 22.658], [6.935, 5.692, 16.568], [8.993, 8.674, 19.047], [3.716, 9.828, 20.704], [9.383, 6.727, 15.392], [2.88, 4.373, 11.657], [4.723, 0.693, 11.116], [2.451, 2.654, 12.977], [5.777, 5.969, 18.841], [3.739, 9.73, 18.282], [3.835, 7.389, 17.724], [2.851, 4.572, 15.67], [3.858, 0.639, 12.953], [6.508, 4.407, 13.854]]}, "structure_after_r2SCAN": {"cell_angstrom": [10.5, 10.5, 28.0], "elements": "Si O O O O Si O Si O O O O O O O O Si O O O O Si Si O Si Si Si Si O O O O O O O O O Si O O O Si Si O O O Si O Si Si Si Si O O Si O O O O O O O Si Si O O Si Si O Si O O O O O O O Hf O O O O O O Hf Hf Hf Hf Hf Hf Hf O O Hf Hf Hf Hf Hf Hf Hf Hf Hf Hf O O O O O Hf O O O Hf O O Hf O O O O O O O O O O O O O Hf O O Hf O O O O O Hf O O O O O O Gd O O O Sm O Gd Sm O", "tags": "0000011001100101111111111000100010000001101111100111010010010100111111102211121211121211122221211111122122122111212211122212221222112222111221121111111111", "positions_angstrom": [[9.438, 1.567, 7.404], [3.667, 6.087, 7.564], [10.252, 8.343, 5.784], [7.912, 2.169, 7.557], [0.241, 3.894, 8.686], [9.275, 9.333, 11.992], [4.751, 3.503, 15.589], [0.986, 3.529, 7.312], [6.335, 0.138, 7.319], [4.438, 3.334, 10.786], [8.421, 0.544, 15.807], [3.45, 8.221, 9.087], [4.907, 9.695, 5.427], [1.04, 1.868, 11.068], [9.073, 8.654, 8.283], [3.171, 1.573, 17.769], [0.313, 6.305, 15.35], [5.717, 7.904, 11.87], [1.151, 5.439, 10.595], [3.044, 8.797, 13.433], [4.909, 7.44, 15.238], [6.26, 6.92, 10.678], [5.061, 3.725, 14.012], [7.366, 7.912, 14.02], [10.332, 5.016, 9.79], [6.342, 1.71, 7.674], [2.511, 9.424, 8.497], [1.383, 8.343, 5.987], [1.372, 0.471, 13.394], [2.467, 2.821, 7.435], [5.47, 8.047, 7.367], [5.261, 2.635, 6.858], [6.905, 2.464, 11.407], [9.355, 0.16, 6.624], [1.267, 4.969, 6.638], [10.402, 2.577, 6.548], [9.43, 6.233, 9.024], [3.481, 10.419, 5.839], [10.253, 1.352, 8.798], [1.69, 10.239, 9.638], [5.114, 6.424, 9.662], [2.72, 5.62, 6.317], [1.042, 1.913, 12.708], [5.409, 9.615, 13.859], [5.919, 1.907, 9.16], [6.936, 5.676, 11.393], [1.721, 2.317, 17.527], [7.583, 8.795, 6.039], [6.082, 9.27, 6.504], [6.513, 8.812, 12.936], [4.162, 8.718, 14.622], [8.873, 7.65, 9.516], [2.229, 6.995, 5.554], [9.915, 0.018, 11.119], [9.071, 9.065, 6.695], [2.196, 9.582, 5.269], [0.664, 4.978, 14.358], [1.453, 8.596, 7.593], [3.56, 4.339, 5.651], [7.278, 7.735, 9.754], [3.37, 10.364, 7.479], [9.468, 8.044, 11.009], [4.518, 7.212, 8.376], [3.714, 2.834, 6.338], [7.688, 9.698, 12.262], [9.291, 4.254, 10.785], [10.01, 3.815, 14.379], [5.478, 2.097, 10.674], [10.207, 2.589, 13.337], [0.458, 0.714, 10.082], [9.899, 9.158, 13.524], [3.457, 1.497, 5.408], [0.11, 9.903, 20.58], [3.614, 2.129, 20.788], [1.762, 2.951, 16.053], [1.429, 3.36, 18.764], [5.704, 0.697, 17.78], [7.113, 0.657, 22.169], [8.697, 0.717, 18.565], [7.109, 9.903, 20.582], [3.639, 4.411, 17.579], [8.84, 5.922, 18.439], [1.661, 6.165, 19.182], [5.361, 7.064, 22.6], [7.271, 4.719, 18.45], [3.612, 0.655, 22.168], [7.796, 4.051, 11.958], [8.774, 2.117, 17.134], [1.357, 9.292, 14.571], [1.861, 8.494, 21.065], [8.862, 3.247, 21.084], [8.86, 4.621, 22.554], [1.862, 1.807, 22.604], [5.709, 7.34, 17.239], [5.361, 8.494, 21.064], [-0.052, 9.908, 18.456], [8.69, 9.189, 15.412], [7.5, 5.985, 14.687], [7.154, 9.957, 18.485], [3.535, 5.848, 18.86], [4.996, 2.601, 17.413], [7.11, 5.913, 22.179], [3.61, 5.914, 22.179], [5.556, 8.708, 18.88], [8.86, 7.063, 22.6], [5.36, 9.868, 22.532], [8.804, 4.682, 13.689], [1.859, 4.621, 22.553], [5.362, 3.246, 21.085], [7.224, 8.729, 16.763], [3.898, 4.799, 13.557], [1.677, 9.078, 18.884], [0.111, 5.913, 22.178], [5.55, 3.399, 19.07], [3.609, 4.654, 20.6], [0.112, 0.657, 22.168], [0.481, 1.228, 17.587], [7.054, 3.108, 17.067], [9.573, 3.432, 15.852], [0.11, 4.655, 20.598], [5.361, 4.622, 22.553], [7.112, 4.656, 20.598], [0.815, 5.702, 16.741], [0.111, 2.132, 20.789], [8.864, 9.866, 22.533], [1.86, 7.063, 22.598], [0.027, 9.296, 16.233], [3.611, 7.377, 20.783], [0.11, 7.377, 20.781], [8.861, 8.492, 21.065], [1.394, 7.333, 14.781], [8.976, 3.426, 18.838], [1.863, 3.246, 21.085], [8.862, 1.806, 22.606], [7.111, 7.376, 20.782], [7.113, 2.131, 20.79], [5.166, 2.268, 13.419], [3.261, 9.636, 15.685], [0.117, 5.086, 18.582], [5.364, 1.806, 22.607], [1.862, 9.868, 22.533], [6.856, 5.783, 16.474], [8.888, 8.757, 18.932], [3.606, 9.902, 20.58], [9.289, 6.827, 15.301], [2.875, 4.472, 11.574], [4.816, 0.681, 11.096], [2.353, 2.784, 12.964], [5.687, 6.048, 18.739], [3.622, 9.814, 18.133], [3.745, 7.41, 17.58], [2.796, 4.76, 15.588], [3.785, 0.733, 12.911], [6.44, 4.556, 13.749]]}, "notes_on_the_results": {"known_limit": "Where our DFT code holds a lanthanide's 4f shell in the core, it uses pslibrary's PAW files with an added f projector. That projector was set by agreement with VASP, so a repeat in VASP isn't wholly independent. "}, "run_times": ["melt and quench of 2 cells with the learned potential PET-MAD, 64 runs (154 atoms): 2,703 to 4,880 s each on 4 vCPUs (AMD EPYC).", "r²SCAN relaxation in VASP, 128 runs (154 atoms): 825 to 3,685 s each on 16 vCPUs (AMD EPYC, Intel Xeon).", "HSE06 single point in VASP, 4 runs (154 atoms): 1,452 to 1,565 s each on 16 vCPUs (AMD EPYC)."]}